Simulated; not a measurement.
{"material": "amorphous Si₇₃B₂₇ oxynitride with 48% N", "family": "silicate glasses and oxynitrides", "design": {"base": "Si", "second": "B", "second_percent": 27, "third": null, "third_percent": 0, "fourth": null, "fourth_percent": 0, "nitrogen": 48}, "nominal_atomic_percent": {"B": 10.78, "N": 28.83, "O": 31.23, "Si": 29.15}, "method": "One cell of this glass, which learned potentials quenched from the melt and DFT then relaxed. One cell's values scatter about the glass's. Springs kept the hot anions from pairing. So fast a quench leaves more disorder than a real glass has, and the composition may really crystallise or unmix. VASP then calculated the cells in r²SCAN+rVV10 at one k-point, without spin. A cell counts as relaxed if no force is over 0.15 eV/Å. A learned potential proposes how the ions follow a strain or a field, and directions in which it slides are pinned. That can leave one cell's modulus a fifth too high. The moduli are Voigt's averages, an upper bound. Neighbours are counted within 1.32 times the cation's usual distance to its three nearest anions, and their means are over the cations. The mean bond length averages each kind of bond's median. The formation energy is from the elements' crystals and molecules, whose runs had their own cutoff and k-meshes, with no correction. The electrons' responses are plain r²SCAN's. The spectrum is of independent electrons on a finer mesh, with the empty bands raised by HSE06's shift. Tauc's line is fitted where α is 30,000 to 200,000 per cm, and no gap is given where it ends well below the cells' lowest transitions. The index is at 633 nm, from ε∞ in a finite field, with that spectrum's dispersion.", "check_against_measurements": {"summary": "Against measurements on dense films and bulk glasses of oxides and oxynitrides, this method's mean error, and its root-mean-square error in a change, were: density 1% low and 5% (45 cases); Young's modulus 18% low and 21% (29 cases); index 1% high and 3% (34 cases); dielectric constant κ 3% low and 37% (76 cases); Tauc gap 13% low and 23% (31 cases, and 1 with no value). Over amorphous materials of all sorts, they were 1% high and 2% for 50 bond lengths, and 1% high and 13% for 53 coordination numbers. No formation energy or thermal conductivity was compared.", "properties": {"density": {"bar": "met", "least_change_taken_as_resolved": "12%"}, "Young's modulus": {"bar": "missed, with an error in a change of 21% (23% among films), against a bar of 11% and 64% for predicting no change", "least_change_taken_as_resolved": "26%"}, "refractive index": {"bar": "missed, with an error in a change of 4.1% among films, against a bar of 3.5% and 19% for predicting no change", "least_change_taken_as_resolved": "7%"}, "dielectric constant κ": {"bar": "missed, with an error in a change of 37% (45% among films), against a bar of 15% and 90% for predicting no change", "least_change_taken_as_resolved": "45%"}, "Tauc gap": {"bar": "missed, with an error in a change of 23%, against a bar of 9% and 39% for predicting no change", "least_change_taken_as_resolved": "26%"}, "mean bond length": {"bar": "missed, with an error in a change of 2.7% among films, against a bar of 2% and 22% for predicting no change", "least_change_taken_as_resolved": "4%"}, "mean coordination number": {"bar": "missed, with an error in a change of 13% (15% among films), against a bar of 10% and 69% for predicting no change", "least_change_taken_as_resolved": "17%"}}}, "caution": "Some of these results are doubtful; see the notes after them.", "atoms_in_the_cell": {"B": 11, "N": 29, "O": 31, "Si": 29}, "density_g_per_cm3": 2.417, "youngs_modulus_gpa": 118.381, "mean_coordination": 3.675, "mean_bond_length_angstrom": 1.629, "formation_energy_ev_per_atom": -1.826, "static_dielectric_constant": 5.3, "refractive_index": 1.71, "tauc_gap_ev": 5.134, "bulk_modulus_gpa": 78.12, "shear_modulus_gpa": 47.449, "electronic_dielectric_constant": 2.862, "hse06_gap_between_levels_at_gamma_ev": 3.909, "failures": [], "structure_from_the_learned_potential": {"cubic_cell_side_angstrom": 10.811, "positions_angstrom": {"B": [[2.729, 6.685, 2.84], [3.669, 0.774, 3.034], [10.32, 8.038, 1.966], [2.665, 9.29, 5.927], [7.687, 5.809, 10.246], [8.559, 7.655, 6.559], [3.264, 9.088, 3.309], [9.197, 3.317, 4.17], [6.076, 4.695, 8.539], [3.451, 2.944, 1.834], [8.116, 8.166, 8.862]], "N": [[3.447, 1.997, 6.755], [10.128, 10.807, 6.897], [1.251, 8.788, 6.033], [7.496, 8.033, 7.515], [7.703, 7.194, 9.891], [3.771, 10.2, 2.627], [9.096, 9.126, 9.22], [6.851, 4.772, 9.71], [5.353, 7.057, 5.864], [7.47, 5.931, 3.176], [3.332, 6.154, 4.051], [8.689, 3.399, 2.869], [8.769, 0.21, 0.615], [7.649, 0.24, 3.169], [1.105, 0.842, 5.372], [7.301, 8.693, 1.626], [4.776, 0.215, 8.716], [9.391, 2.0, 4.848], [1.276, 6.234, 7.631], [10.509, 9.108, 1.155], [3.711, 1.535, 1.81], [10.081, 1.218, 9.241], [3.274, 9.947, 10.571], [0.674, 9.519, 9.33], [10.158, 6.805, 2.359], [1.98, 1.068, 8.868], [3.463, 8.904, 4.784], [4.48, 4.336, 5.664], [5.873, 0.15, 0.646]], "O": [[2.709, 3.513, 0.829], [3.149, 4.378, 8.057], [0.914, 3.719, 9.191], [9.898, 10.009, 4.474], [8.501, 5.4, 0.6], [7.369, 0.809, 9.21], [10.396, 0.788, 2.674], [8.363, 7.128, 5.33], [3.083, 10.151, 6.905], [5.651, 8.757, 10.184], [0.192, 2.64, 7.146], [3.859, 3.721, 2.912], [8.22, 2.761, 10.639], [6.458, 3.96, 1.407], [5.559, 3.583, 7.932], [9.861, 7.757, 6.984], [2.191, 3.425, 4.832], [4.59, 8.33, 8.108], [5.818, 5.847, 7.769], [3.546, 1.198, 4.294], [10.424, 6.951, 10.418], [0.946, 0.498, 0.536], [0.271, 4.693, 0.816], [2.247, 5.654, 10.119], [9.451, 4.567, 4.86], [7.139, 4.899, 5.696], [2.231, 5.87, 1.912], [5.55, 2.456, 10.211], [2.733, 8.04, 2.584], [6.027, 6.689, 1.096], [5.421, 7.815, 3.426]], "Si": [[4.353, 7.469, 4.602], [1.89, 4.897, 0.69], [6.739, 3.394, 10.746], [5.689, 5.408, 6.061], [7.756, 4.522, 2.208], [4.466, 9.442, 9.358], [2.47, 1.853, 5.286], [0.237, 10.131, 5.603], [6.676, 7.928, 0.246], [8.645, 1.285, 10.139], [3.41, 4.423, 4.301], [3.333, 0.696, 7.828], [1.8, 5.044, 8.665], [4.093, 3.507, 7.119], [4.18, 10.809, 1.075], [9.137, 0.592, 3.756], [10.144, 10.403, 8.52], [8.239, 5.629, 4.703], [1.751, 10.649, 10.091], [10.362, 0.046, 1.278], [10.105, 5.963, 0.9], [0.616, 2.208, 8.675], [0.637, 7.489, 6.933], [7.38, 10.485, 1.655], [10.458, 1.567, 6.087], [5.832, 7.574, 7.398], [5.89, 0.892, 9.869], [6.642, 7.315, 2.526], [10.391, 8.57, 10.284]]}}, "structure_relaxed_by_dft": {"cubic_cell_side_angstrom": 10.804, "positions_angstrom": {"B": [[2.715, 6.677, 2.833], [3.685, 0.779, 3.033], [10.305, 8.038, 1.985], [2.672, 9.288, 5.933], [7.67, 5.8, 10.246], [8.543, 7.67, 6.543], [3.248, 9.088, 3.307], [9.199, 3.323, 4.159], [6.072, 4.684, 8.536], [3.455, 2.944, 1.824], [8.105, 8.157, 8.85]], "N": [[3.438, 1.995, 6.748], [10.134, 0.001, 6.894], [1.255, 8.784, 6.032], [7.486, 8.033, 7.502], [7.695, 7.179, 9.878], [3.759, 10.196, 2.621], [9.078, 9.118, 9.223], [6.847, 4.761, 9.703], [5.332, 7.051, 5.869], [7.455, 5.927, 3.17], [3.326, 6.148, 4.043], [8.705, 3.4, 2.858], [8.769, 0.218, 0.626], [7.645, 0.222, 3.185], [1.112, 0.843, 5.361], [7.295, 8.692, 1.625], [4.779, 0.222, 8.717], [9.389, 2.004, 4.846], [1.254, 6.216, 7.622], [10.508, 9.103, 1.162], [3.729, 1.54, 1.803], [10.08, 1.223, 9.239], [3.275, 9.94, 10.559], [0.664, 9.508, 9.332], [10.143, 6.801, 2.354], [1.982, 1.064, 8.869], [3.456, 8.903, 4.783], [4.472, 4.326, 5.652], [5.875, 0.149, 0.653]], "O": [[2.715, 3.508, 0.814], [3.154, 4.376, 8.051], [0.919, 3.716, 9.186], [9.898, 9.992, 4.466], [8.49, 5.394, 0.619], [7.378, 0.804, 9.215], [10.397, 0.79, 2.685], [8.363, 7.133, 5.315], [3.081, 10.142, 6.922], [5.679, 8.773, 10.162], [0.204, 2.637, 7.142], [3.851, 3.726, 2.902], [8.22, 2.77, 10.639], [6.454, 3.952, 1.416], [5.561, 3.575, 7.917], [9.849, 7.774, 6.972], [2.18, 3.423, 4.822], [4.572, 8.318, 8.114], [5.809, 5.842, 7.771], [3.569, 1.203, 4.294], [10.411, 6.936, 10.413], [0.948, 0.494, 0.542], [0.264, 4.678, 0.81], [2.25, 5.654, 10.111], [9.45, 4.574, 4.859], [7.13, 4.904, 5.69], [2.213, 5.863, 1.906], [5.546, 2.452, 10.211], [2.717, 8.036, 2.579], [6.016, 6.684, 1.081], [5.412, 7.811, 3.416]], "Si": [[4.346, 7.467, 4.596], [1.885, 4.887, 0.684], [6.734, 3.393, 10.743], [5.675, 5.402, 6.055], [7.761, 4.521, 2.2], [4.471, 9.44, 9.354], [2.476, 1.851, 5.275], [0.243, 10.123, 5.598], [6.682, 7.925, 0.238], [8.652, 1.294, 10.145], [3.402, 4.42, 4.294], [3.339, 0.701, 7.826], [1.802, 5.041, 8.658], [4.093, 3.501, 7.109], [4.18, 10.803, 1.073], [9.133, 0.591, 3.762], [10.126, 10.394, 8.519], [8.23, 5.632, 4.696], [1.747, 10.637, 10.086], [10.358, 0.043, 1.289], [10.096, 5.953, 0.911], [0.623, 2.201, 8.675], [0.625, 7.481, 6.921], [7.379, 10.484, 1.661], [10.461, 1.571, 6.08], [5.819, 7.572, 7.396], [5.896, 0.89, 9.865], [6.633, 7.31, 2.518], [10.375, 8.559, 10.283]]}}, "notes_on_the_results": {"known_limit": "Over the 6 cells of amorphous Si₇₃B₂₇ oxynitride with 48% N, 10 of the 64 B atoms have only two neighbours. The learned potential's fast quench often leaves such atoms, so boron's coordination here, and the properties that depend on it, needn't be a real glass's."}, "run_times": ["melt and quench on the learned potential PET-MAD-S 1.6 (with VASP's single points, to correct its pressure), 6 runs (98 to 100 atoms): 2,905 to 8,214 s each on 4 vCPUs (AMD EPYC, Intel Xeon).", "r²SCAN+rVV10 relaxation in VASP, 6 runs (98 to 100 atoms): 176 to 677 s each on 16 vCPUs (AMD EPYC, Intel Xeon).", "r²SCAN response to a field in VASP, 4 runs (98 to 100 atoms): 1,082 to 1,292 s each on 16 vCPUs (AMD EPYC).", "r²SCAN+rVV10 force constants in VASP, 4 runs (98 to 100 atoms): 377 to 714 s each on 16 vCPUs (AMD EPYC).", "r²SCAN+rVV10 elastic constants in VASP, 6 runs (98 to 100 atoms): 546 to 1,033 s each on 16 vCPUs (AMD EPYC, Intel Xeon).", "HSE06 levels in VASP, 4 runs (98 to 100 atoms): 126 to 155 s each on 16 vCPUs (AMD EPYC).", "r²SCAN optical spectrum in VASP, 4 runs (98 to 100 atoms): 353 to 689 s each on 16 vCPUs (AMD EPYC, Intel Xeon).", "r²SCAN response to a field in VASP (again, by damped steps, as the Born charges had missed their sum rule), 2 runs (100 atoms): 1,481 to 1,793 s each on 16 vCPUs (AMD EPYC)."]}